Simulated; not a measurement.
{"formula": "ZnGa2Te2Se2", "space_group": "P1", "property": "Pockels effect", "method": {"name": "r²SCAN perturbation theory for χ⁽²⁾, the Raman tensors and the Born charges, and r²SCAN+rVV10 finite displacements for the vibrations at Γ, in a clamped cell at 0 K and at low optical frequency", "program": "The DFT code, with our own scripts for combining those by Veithen, Gonze and Ghosez's formula", "known_error": "In our tests on ten bulk crystals with gaps over 1.5 eV in r²SCAN, a main entry was typically 16% from the measured one and 0.6 to 1.3 times it, but three or four times off against films of AlN and GaN, and other entries were rougher."}, "notes": ["r is in Voigt's notation, with x along a, y along b and z normal to both. Symmetry gives the entries that aren't listed, and all change sign in the inverted crystal.", "Each largest value is over all polarisations of the light and directions of the field. The field's sense, which isn't given, is the one that makes r positive, and its parts' signs follow that.", "A field E changes the refractive index n by −n³rE/2.", "The electrons' and the ions' parts are given for the six largest entries only.", "The values leave out spin–orbit coupling.", "The remaining notes are on the crystal's structure and ground state.", "The gap in r²SCAN+rVV10 is typically 20 to 30% too narrow, by our tests.", "With spin–orbit coupling a gap in r²SCAN+rVV10 is usually too narrow, so it needn't be nearer the real one than the gap without."], "values": {"largest_r_pm_per_V": 6.25, "largest_n3r_pm_per_V": 150, "largest_n3r_over_the_permittivity_along_the_field_pm_per_V": 13.6, "of_the_largest_r": {"light_polarised": "at θ = 53° from z and φ = −55° from x", "field": "at θ = 53° from z and φ = −53° from x", "electrons_part_pm_per_V": 5.68, "ions_part_pm_per_V": 0.56, "clamped_permittivity_along_the_field": 11.1, "vibrations_that_give_most": [{"frequency_cm-1": 71, "part_pm_per_V": 0.39, "kinetic_energy": "38% on Te, 25% on Se, 20% on Zn and 17% on Ga"}, {"frequency_cm-1": 185, "part_pm_per_V": 0.37, "kinetic_energy": "45% on Zn and 44% on Se"}, {"frequency_cm-1": 220, "part_pm_per_V": -0.28, "kinetic_energy": "51% on Ga and 43% on Se"}]}, "r_pm_per_V": {"r63": 4.21, "r52": 4.2, "r41": 4.13, "r43": 1.27, "r32": 1.03, "r22": 0.97, "r42": -0.89, "r23": -0.85, "r51": 0.52, "r11": 0.48, "r13": 0.46, "r33": -0.45, "r62": -0.38, "r21": -0.37, "r53": 0.33, "r12": -0.15, "r61": -0.09, "r31": -0.01}, "electrons_parts_pm_per_V": {"r63": 4.11, "r52": 3.97, "r41": 3.86, "r43": 0.91, "r32": 0.86, "r22": 0.64}, "ions_parts_pm_per_V": {"r63": 0.1, "r52": 0.23, "r41": 0.28, "r43": 0.36, "r32": 0.17, "r22": 0.33}, "refractive_indices_for_light_polarised": {"at θ = 90° from z and φ = −177° from x": 2.792, "at θ = 56° from z and φ = 93° from x": 2.799, "at θ = 34° from z and φ = −87° from x": 2.912}}, "structure": {"cell": {"a": 5.717, "b": 5.787, "c": 6.928, "alpha": 113.6, "beta": 113.98, "gamma": 90.07}, "sites": [["Zn", "1a", 0, 0, 0], ["Ga", "1a", 0.2722, 0.7675, 0.4973], ["Ga", "1a", 0.4993, 0.535, 0.9952], ["Te", "1a", 0.0995, 0.1506, 0.7246], ["Te", "1a", 0.868, 0.3905, 0.2714], ["Se", "1a", 0.3942, 0.9025, 0.2544], ["Se", "1a", 0.6319, 0.6291, 0.7386]], "relaxed_in": "r²SCAN+rVV10", "starting_structure": "a calculated one from the Open Quantum Materials Database"}, "ground_state": {"method": "r²SCAN+rVV10", "program": "dft", "energy_above_hull_meV_per_atom": 15, "magnetic_order": "none"}, "notes_on_the_results": {"notes": ["The electrons' response keeps r²SCAN's own gap, which is about 1.7 eV on its k-mesh, though a mesh can miss the band edges. The cell is clamped, as above its acoustic resonances, so the part that a piezoelectric strain adds is left out.", "The product n³r is largest for about the same light and field as r.", "The ratio of n³r to the clamped permittivity along the field is largest for about the same light and field as r."]}, "run_times": {"this_property": ["r²SCAN DFPT Raman tensors and χ⁽²⁾ with their ground state (7 atoms, 4×4×4 k-mesh, 448-point k-mesh for the density and further k-points of its own for the field's response): 8.8 min on 16 vCPUs (AMD EPYC).", "r²SCAN+rVV10 finite-difference Γ-point phonons with their ground state (7 atoms, 96 k-points): 2.4 min on 16 vCPUs (AMD EPYC).", "r²SCAN DFPT permittivity and Born charges with their ground state (7 atoms, 96 k-points, 294-point k-mesh for the density and further k-points of its own for the field's response): 2.7 min on 16 vCPUs (AMD EPYC).", "Together these used 3.7 vCPU-hours."]}}